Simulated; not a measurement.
{"formula": "La3IrIn", "space_group": "Cmmm", "property": "Mössbauer parameters", "of": {"nucleus": "193Ir"}, "method": {"name": "r²SCAN", "program": "dft", "known_error": "These runs use's own PAW data, which differ from the ground state's."}, "notes": ["Spin–orbit coupling is left out, which can move the gradients at and beside Ir and In. In our tests it moved some heavy elements' by next to nothing, and Bi's in Bi₂Se₃ by over half.", "Where the asymmetry is near 1, the signs and Vzz's axis say little."], "structure": {"cell": {"a": 7.696, "b": 9.127, "c": 8.749}, "sites": [["La", "4i", 0, 0.2147, 0], ["La", "8o", 0.2654, 0, 0.3123], ["Ir", "4g", 0.3075, 0, 0], ["In", "4j", 0, 0.2391, 0.5]], "relaxed_in": "r²SCAN", "starting_structure": "a calculated one from the Open Quantum Materials Database"}, "values": {"sites": {"Ir": {"isomer_shift_mm_per_s": 3.01, "quadrupole_splitting_mm_per_s": -6.1, "Vzz_1e21_V_per_m2": -35.9, "asymmetry": 0.81, "Vzz_axis": "along a (towards a neighbouring Ir)"}}}, "ground_state": {"method": "r²SCAN", "program": "dft", "energy_above_hull_meV_per_atom": 10, "magnetic_order": "none"}, "notes_on_the_results": {"notes": ["The parameters are for atoms at rest. Velocities are for the γ ray of 73 keV. The splitting has the sign of eQVzz, for the ground level's tabulated quadrupole moment Q of +751 mb (Stone, IAEA, INDC(NDS)-0833, 2021).", "By Löwdin's projections in the DFT code, Ir's d orbitals hold 8.06 electrons, and dxy + dx²−y² − (dxz + dyz)/2 − dz² is −0.03, with z along the axis of Vzz. These counts move charge from anions to cations, so they compare only between sites with like neighbours, and to about 0.03 electron. A positive imbalance makes Vzz more positive, but uneven p orbitals, which aren't counted, often outweigh it.", "The isomer shift is against Ir metal, from the density at the nucleus by a straight line that is fitted to the measured shifts of 7 sites. So few sites make the known error itself unsure, and five of them are complex ions, which we calculated in salts of our own choice."]}, "run_times": {"this_property": ["r²SCAN single point with electric field gradients (10 atoms, 1,372 k-points): 2.6 min on 4 vCPUs (Intel Xeon).", "r²SCAN single point with electric field gradients on a coarser k-mesh as a check (10 atoms, 648 k-points): 2.6 min on 4 vCPUs (Intel Xeon).", "r²SCAN single point (10 atoms, 294 k-points): 49 s on 4 vCPUs (AMD EPYC).", "Together these used 24 vCPU-minutes."]}}